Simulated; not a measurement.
{"formula": "ScFeRhIr", "space_group": "F-43m", "property": "Mössbauer parameters", "of": {"nucleus": "193Ir"}, "method": {"name": "r²SCAN", "program": "dft", "known_error": "In our tests its isomer shifts missed 7 measured ones by 0.12 mm/s on average, of a range of 2.5, but none was in an alloy."}, "notes": ["The parameters are for atoms at rest. They are calculated with harder PAW data than usual. Velocities are for the γ ray of 73 keV.", "The hyperfine field rests on the calculated magnetic order, leaves out its orbital and dipolar parts, which can be as large, and isn't given as a value. It has hardly been tested at this nucleus, and may be several times off.", "The isomer shift is against Ir metal, from the density at the nucleus by a straight line that is fitted to the measured shifts of 7 sites. So few sites make the known error itself unsure, and five of them are complex ions, which we calculated in salts of our own choice.", "The values leave out spin–orbit coupling.", "The remaining notes are on the crystal's structure and ground state.", "r²SCAN puts the magnetic metals Cr, Fe and Co too low in energy beside many of their compounds, so one that has been made can seem unstable, most of all where that element is among its competing phases.", "The magnetic orders were compared without spin–orbit coupling, which is strong on Rh, and can change which is lowest.", "r²SCAN can give a metal moments that are too large, or that the real one lacks, and can choose the wrong order."], "values": {"sites": {"Ir": {"isomer_shift_mm_per_s": 0.77, "quadrupole_splitting_mm_per_s": 0, "contact_hyperfine_field_T": null}}}, "structure": {"cell": {"a": 6.21}, "sites": [["Sc", "4a", 0, 0, 0], ["Fe", "4b", 0.5, 0.5, 0.5], ["Rh", "4c", 0.25, 0.25, 0.25], ["Ir", "4d", 0.75, 0.75, 0.75]], "relaxed_in": "r²SCAN", "starting_structure": "a calculated one from the Alexandria database"}, "ground_state": {"method": "r²SCAN", "program": "dft", "energy_above_hull_meV_per_atom": 76, "magnetic_order": "ferromagnetic"}, "notes_on_the_results": {"notes": ["At Ir the calculation gives a contact hyperfine field of −9.5 T, counted as positive along the crystal's net spin moment.", "By Löwdin's projections, Ir's d orbitals hold 8.16 electrons. These counts move charge from anions to cations, so they compare only between sites with like neighbours, and to about 0.03 electron."]}, "run_times": {"this_property": ["r²SCAN single point with electric field gradients (4 atoms, 26×26×26 k-mesh, spin-polarised, 800 eV cutoff): 62 s on 16 vCPUs (AMD EPYC).", "r²SCAN single point with electric field gradients (4 atoms, 19×19×19 k-mesh, spin-polarised, 800 eV cutoff): 2.8 min on 4 vCPUs (Intel Xeon).", "r²SCAN single point (4 atoms, 15×15×15 k-mesh, spin-polarised): 44 s on 4 vCPUs (Intel Xeon).", "Together these used 31 vCPU-minutes."]}}